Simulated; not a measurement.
{"formula": "V2NiP3", "space_group": "C2/m", "property": "Bader charges", "method": {"name": "r²SCAN, with Bader's analysis of the density", "program": "our DFT code", "known_error": "In our tests on over 100 crystals, our DFT code's and VASP's mean charges of an element differed by 0.01 e in the median, and by about 0.3 e at most, in perchlorates, where our DFT code's match a calculation with all the electrons."}, "notes": ["Sites are numbered by element in the order of the structure's list, and are given only where an element's atoms differ by 0.05 e or more.", "A Bader charge is not an oxidation state: in a salt it's usually smaller, and in an alloy it also counts how the atoms share the space.", "Our own script averages the atoms' charges, and gives any maximum of the density on a bond between two like atoms of a non-metal or metalloid to those atoms.", "Electrons between the atoms, as in an electride, count as an atom's unless the density has a maximum there."], "caution": "The crystal's structure or ground state is in some doubt; see the notes after the results.", "values": {"mean_charges_e": {"V": 1.21, "Ni": 0.18, "P": -0.86}, "charges_of_unlike_sites_e": {"P1": -0.65, "P2": -1.07, "P3": -0.87}, "mean_basin_volumes_Å3": {"V": 9.3, "Ni": 10.2, "P": 17.0}}, "structure": {"cell": {"a": 12.294, "b": 3.271, "c": 8.173, "beta": 103.16}, "sites": [["V", "4i", 0.173, 0, 0.8657], ["V", "4i", 0.3204, 0, 0.6328], ["Ni", "2a", 0, 0, 0], ["Ni", "2d", 0, 0.5, 0.5], ["P", "4i", 0.027, 0, 0.3025], ["P", "4i", 0.3185, 0, 0.3461], ["P", "4i", 0.3693, 0, 0.9395]], "relaxed_in": "r²SCAN", "starting_structure": "a calculated one, made by putting other elements into a structure from the Materials Project or the Crystallography Open Database and relaxing it with the learned potential PET-OMat"}, "ground_state": {"method": "r²SCAN", "program": "our DFT code", "energy_above_hull_meV_per_atom": 45, "magnetic_order": "antiferromagnetic"}, "notes_on_the_results": {"notes": ["The remaining notes are on the crystal's structure and ground state.", "Only some starts reach its moments, and DFT often gives such a metal moments that the real one lacks, so this one's may not be real.", "In its magnetic order, a distortion shifts atoms by up to 0.01 Å, which is averaged out in the structure that is given."]}, "run_times": {"this_property": ["Our DFT code, r²SCAN single point with Bader charges (24 atoms, 320 k-points, spin-polarised): 4.5 min on 16 vCPUs (AMD EPYC)."]}}